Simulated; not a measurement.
{"property": "adsorption energy", "adsorbate": "Si(nPr)Cl3", "adsorbate_name": "trichloro(propyl)silane", "adsorbate_formula": "C3H7Cl3Si", "surface": "α-cristobalite SiO₂(101) with 4.9 single silanols per nm²", "series": ["Adsorption of Si(nPr)Cl3 on hydroxylated crystalline oxides, changing the oxide", "Adsorption of Si(nPr)Cl3 on the metals, nitrides and oxides that meet in selective deposition, changing the surface"], "definition": "The energy of the slab with one adsorbate, less those of the relaxed clean slab and the free adsorbate, so that a negative one means binding. It has no zero-point, thermal or spin–orbit term.", "method": "Plane-wave PAW DFT, with a dipole correction and Gaussian smearing of 0.01 eV, extrapolated to none. r²SCAN+rVV10 relaxed the slabs at a cutoff of 570 eV with the Γ point. rev-vdW-DF2, RPBE-D3, HSE06-D3 and ωB97M-V are self-consistent single points on those structures, at 510 eV (570 for ωB97M-V). D3 is the dftd3 library's, with zero damping for RPBE and Becke–Johnson damping for HSE06. The free adsorbate is in a box, at Γ, relaxed from a conformer that the learned potential OrbMol chose. The DFT code's cutoffs are the middle of a smooth edge, and its single points have its search for lower electronic states. The slab's runs have no spin, and that with the adsorbate was tested for a magnetic state.", "slab": "The slab was cut from the bulk crystal, with two sheets of tetrahedra. Its lowest layers are held at the bulk's places, and their cut bonds are capped with H. Its top was annealed with the learned potential PET-MAD-S 1.6, and r²SCAN+rVV10 then chose among several forms. Its cell has 64 O, 32 Si and 16 H, and one adsorbate on one side, which is 0.61 per nm².", "search": "The learned potential PET-MAD with D3 and another learned potential proposed poses from 240 starts and 48 further moves. DFT took a few steps in 10 trials, and went on to relax 4. The search was for the whole molecule, and didn't look for its reactions, whose products may lie much lower. Starts were put in contact, so a barrier may lie between the gas and a structure here.", "known_errors": "Against 14 measured energies of small molecules on hydroxylated silica, r²SCAN+rVV10 failed our check. It missed them by 0.51 eV on average (95% of their mean), mostly binding too strongly, and changes between like cases by 0.30 eV (326%). The other methods' errors in the energies were 83% in rev-vdW-DF2, 78% in RPBE-D3, 101% in HSE06-D3 and 93% in ωB97M-V. All but one of those cases set a powder against the best site of a small patch of glass, which has deep hollows and strained Si. They leave out additions across a Si–O bond, by a rule made after the first results. On quartz, the one crystal, r²SCAN+rVV10's error was 5%. None of those adsorbates had Cl or Si. In 76 adsorptions of molecules on silicon and, less often, its oxide and nitride, mostly weak ones, the mean differences from our values corrected to CCSD(T) were 8% (0.05 eV) for r²SCAN+rVV10, 10% for rev-vdW-DF2, 12% for ωB97M-V, 15% for RPBE-D3 and 17% for HSE06-D3. In 70 random cases, two searches that were at least as thorough as this one differed by over 0.05 eV in five (by up to 1.2 eV, or about 50%), and in a sixth only one of them found a minimum with the molecule whole. So a lower structure is missed in a few per cent or more. In 25 cases, 1.3 to 2 times the area moved the energy by 0.02 eV on average (1%), and 0.19 at most. In 27 cases on nine crystalline faces, a slab half as thick again moved it by 0.01 eV on average (1%) and 0.08 at most, but on rutile TiO₂(110) the thickness moved it by up to 0.3 eV (12%).", "adsorption_energy_eV": {"r²SCAN+rVV10": -0.62, "rev-vdW-DF2": -0.54, "RPBE-D3": -0.58, "HSE06-D3": -0.71, "ωB97M-V": -0.65}, "agreement": "The 5 functionals agree on the sign. They span 0.17 eV, or 27% of r²SCAN+rVV10's value.", "log10_of_the_desorption_rate_per_s": {"about": "Only an estimate, which takes the binding energy for the barrier. Its prefactor of 1e16 per second is assumed, and could be off by two or three powers of ten. Each 0.1 eV of error in the energy is about another, and r²SCAN+rVV10 mostly binds too strongly, so the true rate is probably higher, and may lie outside the range. A reaction may come first.", "150 °C": {"r²SCAN+rVV10": 9, "range_over_the_functionals": [8, 10]}, "300 °C": {"r²SCAN+rVV10": 11, "range_over_the_functionals": [10, 11]}}, "in_r²SCAN+rVV10": {"geometry": {"about": "A bond here is a distance within 0.4 Å of the sum of two covalent radii, or 0.3 Å with H.", "binding": "No atom of it is within bonding distance of the surface, and it has no ordinary hydrogen bond.", "pair_that_comes_nearest_to_a_bond_ang": {"adsorbate Cl to surface H": 2.62}, "height_of_its_lowest_Cl_over_the_outermost_O_ang": 1.14, "its_most_changed_bonds_free_and_adsorbed_ang": {"Si–Cl": [[2.042, 2.061], [2.041, 2.054], [2.04, 2.036]]}, "largest_move_in_the_slab_but_for_H_ang": {"O": 0.37}, "shortest_distance_to_its_periodic_images_ang": 7.22}, "parts_of_the_energy_eV": {"straining_the_slab": 0.08, "straining_the_adsorbate": 0.01, "joining_the_two_in_those_shapes": -0.71}, "rVV10's_term_within_the_whole_eV": -0.36, "bader_charges_e": {"net_on_the_adsorbate's_atoms": 0.03}, "dipole_of_the_free_adsorbate_debye": 2.16, "shift_of_the_vacuum_level_on_adsorption_eV": -0.04, "other_relaxed_structures": [{"binding": "No atom of it is within bonding distance of the surface. It accepts 1 hydrogen bond.", "energy_from_the_same_zero_eV": -0.61}], "structure": {"about": "In Å, from the slab's nearest atom, with z along the outward normal.", "cell_ang": [[12.857, 0.0, 0.0], [-2.052, 12.692, 0.0], [0.0, 0.0, 29.0]], "adsorbate": ["Si 0.29 -2.65 1.88", "C 3.12 -5.73 1.41", "C 2.39 -4.56 2.05", "C 1.19 -4.11 1.20", "H 3.50 -5.45 0.42", "H 2.45 -6.58 1.27", "H 3.96 -6.05 2.01", "H 2.05 -4.83 3.05", "H 3.08 -3.72 2.18", "H 0.47 -4.92 1.08", "H 1.53 -3.83 0.20", "Cl -0.34 -2.97 3.79", "Cl 1.51 -0.99 1.90", "Cl -1.35 -2.15 0.76"], "nearest_atoms_of_the_slab": ["H 0.00 0.00 0.00", "O -0.27 -4.07 -1.77", "O 3.90 -2.80 -0.71", "O 2.24 -3.82 -2.48", "O 3.47 -7.19 -1.75", "H 3.26 -0.05 -0.18", "O -1.84 -5.78 -0.40", "O 1.85 -8.90 -0.40", "O 4.61 -4.83 -2.30", "Si 0.76 -3.22 -2.69", "H -1.61 -6.71 -0.34", "H 4.79 -2.64 -0.37", "Si 3.78 -3.44 -2.20", "O 0.85 -1.68 -2.22", "O 0.16 0.50 -0.81", "Si 4.50 -6.39 -2.70", "Si 2.20 -8.19 -1.83", "H 2.25 -9.77 -0.25", "Si -1.55 -5.05 -1.84", "O 3.82 0.72 -0.30", "O -1.50 -0.71 -2.59", "Si 0.02 -0.29 -2.22", "O -3.98 -0.86 -1.74", "O 0.88 -7.32 -2.19", "O -2.86 -4.18 -2.19"]}}, "orbital_levels_from_the_vacuum_eV": {"about": "A thin slab's edges differ from a thick crystal's, and may be those of either face. An empty level within 1.2 eV of the vacuum is left out.", "r²SCAN+rVV10": {"clean_slab_over_the_whole_zone": {"highest_filled": -8.31, "lowest_empty": -1.59}, "free_adsorbate": {"highest_filled": -7.87}, "with_the_adsorbate_on_the_mesh": {"highest_filled": -8.04, "lowest_empty": -1.56, "shares_of_those_on_the_adsorbate": [0.96, 0.11]}}, "HSE06": {"clean_slab_over_the_whole_zone": {"highest_filled": -9.17, "lowest_empty": -1.4}, "free_adsorbate": {"highest_filled": -8.51}, "with_the_adsorbate_on_the_mesh": {"highest_filled": -8.66, "lowest_empty": -1.38, "shares_of_those_on_the_adsorbate": [0.98, 0.18]}}}, "runs_below": "They are those on the slab with its adsorbate, and any that ran out of memory. The references' had like inputs, and are left out with their warnings. The first steps were stopped after six on purpose, which the DFT code can call a failure.", "run_times": ["relaxations with a learned potential, and not DFT (126 atoms): 43 s on one shared H100.", "search for poses with the learned potential PET-MAD-S 1.6.0 and D3 (126 atoms): 2,046 s on 16 vCPUs (AMD EPYC).", "r²SCAN+rVV10 first steps from several poses in the DFT code, 3 runs (126 atoms): 180 to 400 s each on 8 vCPUs (AMD EPYC).", "r²SCAN+rVV10 relaxation, 4 runs (126 atoms): 162 to 240 s each on 8 vCPUs (AMD EPYC).", "r²SCAN+rVV10 single point, 2 runs (126 atoms): 123 to 248 s each on 8 vCPUs (AMD EPYC).", "rev-vdW-DF2 and RPBE single points (126 atoms): 51 s on 8 vCPUs (AMD EPYC).", "HSE06 single point (126 atoms): 16 s on one H200.", "ωB97M-V single point (126 atoms): 21 s on one H200."]}